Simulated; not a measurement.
{"title": "On fluorinated bixbyite Y₂O₃(111), with 3.1 F per nm², one Y atom takes 1 hfac in exchange for the surface's halide", "sort": "ligand exchange", "process": "A model of a step in thermal atomic layer etching. Materials and reagents are varied systematically, so this pair needn't be a known or workable etch.", "surface": "fluorinated bixbyite Y₂O₃(111), with 3.1 F per nm². The reacting atom is one of the top Y atoms, chosen for its bonds to F. It starts with 3 O and 3 F as neighbours, of which no F is terminal.", "notation": "Each energy is that of its equation's right side less the left, so it's negative where energy is released. What isn't in square brackets is a gas. hfac is hexafluoroacetylacetonate.", "series": [{"series": "On fluorides and fluorinated surfaces, a metal atom takes 1 hfac in exchange for the surface's halide", "what_changes": "the surface", "here": "fluorinated bixbyite Y₂O₃(111), with 3.1 F per nm²"}, {"series": "On fluorinated bixbyite Y₂O₃(111), with 3.1 F per nm², one Y atom takes 1 of an anionic ligand in exchange for the surface's halide", "what_changes": "the ligand", "here": "hfac"}, {"series": "On fluorinated bixbyite Y₂O₃(111), with 3.1 F per nm², one Y atom takes one hfac after another", "what_changes": "their number", "here": 1}], "method": {"slab": "The slab was cut from the bulk crystal, with 3 trilayers, of which the lowest is held. Some of the top layer's O were each exchanged for two F, at places that were sought with the learned potential PET-MAD and ranked in r²SCAN+rVV10. Its back has the same ending, which is held too. For this record DFT relaxed all but the 43 held atoms of the slab's 126 (Y₄₈O₆₆F₁₂), in a periodic cell of 14.97 by 14.97 Å at 120° (1.94 nm²) that is 27.5 Å high.", "dft": "Plane-wave PAW DFT in our DFT code, with a cutoff of 570 eV (around which the plane waves fade out), the Γ point alone, Gaussian smearing of 0.02 eV and a dipole correction. Each gas is one molecule in a box, at the same cutoff. Structures were converged on r²SCAN+rVV10's own forces, to 0.03 eV/Å unless a doubt says otherwise, by our optimiser, in which a learned potential only chooses the next point. Each energy is then a single point with a search for lower electronic states, magnetic ones included. The values in HSE06-D3(BJ), rev-vdW-DF2, RPBE and ωB97M-V are such single points on r²SCAN+rVV10's structures, and not those methods' own minima or saddles. RPBE has no dispersion term, so can put a state that dispersion binds, as it does a large adsorbed molecule, far too high.", "search": "Each changed surface was searched with the potential PET-MAD-S 1.6, learned from r²SCAN without spin, with D3(BJ) added, in 144 to 528 relaxations from random starts, short hot dynamics, ligands placed anew and hops of anions. Only forms in which every ligand is whole and bonded to the reacting atom, and no other metal atom has moved by over 1.6 Å, were counted. Those counts include a deeper search, from new starts and with more moves of anions, for the surface without its Y atom and 3 F. The vacancy was also searched without the limit on moves, which found nothing over 0.1 eV below the given form. More starts were then made from these states' forms and their relatives' (with other ligands, or more or fewer, on this slab or a like one), and most were first relaxed and ranked with a second learned potential. Such a start led DFT to the given form of [the surface with 1 hfac on its Y atom and 1 F fewer] and [the surface without its Y atom and 3 F]. This record's counts and times leave out that ranking, and the starts that weren't kept. Molecules' shapes and spins were searched with the learned potential OrbMol-v2. DFT relaxed the lowest one or few of each, and its own lowest is given. A lower form may exist."}, "known_errors": ["This sort missed our check against the temperatures at which chlorosilanes and TiCl₄ begin to etch fluoride powders, which tests only an order. Over 17 cases, the energy of an atom's whole removal from one flat face in r²SCAN+rVV10 put 28 of 38 like pairs (74%) in the measured order, where the mark was 75% and chance gives 50%. Those cases rest on seven slabs, and no other ligand or sort of surface was tested.", "A search with twice the effort and another seed led DFT to a form of one of the changed surfaces over 0.1 eV lower in 11 of 46 repeated cases (by up to 1.33 eV). Those repeats were made without any deeper search. On halides, slabs with 1.5 to 2.1 times the atoms changed 12 cases' energies by 0.076 eV on average (2.1% of their mean size), and by at most 0.22. VASP, on the same structures and where it found the same total moments, changed 26 cases' energies by 0.035 eV on average (1.3% of their mean size), and by at most 0.18. A finer k-mesh changed 24 cases' energies by 0.007 eV on average (0.2% of their mean size), and by at most 0.08.", "With two or more ligands on the atom, one search alone can miss a far lower form. ", "Molecules and crystals passed our check of the changes between like cases, against measured or tabulated enthalpies, which include the vibrations that these energies lack. r²SCAN+rVV10's mean errors, with their shares of the enthalpies' mean size, were 0.17 eV (5%) for 19 sublimations of halides, 0.10 eV (9%) for 13 gaseous dimers and adducts, 0.31 eV (33%) for 9 gas reactions that each exchange two to four F for Cl (half of it from InF₃ alone) and 0.33 eV (35%) for 4 reactions that form gaseous acetylacetonates. In the first two groups its values mostly lie above the enthalpies. On r²SCAN+rVV10's structures the four shares were 4, 8, 50 and 52% in HSE06-D3(BJ); 11, 10, 39 and 46% in rev-vdW-DF2; 43, 42, 41 and 53% in RPBE; 4, 5, 35 and 24% in ωB97M-V.", "Energies are electronic ones, extrapolated to no smearing, with no zero-point, thermal or entropy terms and no spin–orbit coupling. They hold for this slab and coverage, and the slab's size wasn't varied for this case.", "These are differences between minima. No barrier was calculated, nor any decomposition of the ligands, and each gas is the one written molecule, though some would condense or form larger ones."], "values": [{"quantity": "energy to take up the last ligand from its acid", "definition": "[the starting surface] + Hhfac → [the surface with 1 hfac on its Y atom and 1 F fewer] + HF", "eV": {"r²SCAN+rVV10": -0.01, "HSE06-D3(BJ)": -0.14, "rev-vdW-DF2": 0.17, "RPBE": 1.05, "ωB97M-V": -0.04}, "agreement": "The 4 methods with dispersion disagree on the sign, and span 0.31 eV."}, {"quantity": "energy for the atom to leave with its ligands", "definition": "[the surface with 1 hfac on its Y atom and 1 F fewer] → [the surface without its Y atom and 3 F] + YF₂(hfac)", "eV": {"r²SCAN+rVV10": 7.77, "HSE06-D3(BJ)": 7.62, "rev-vdW-DF2": 6.78, "RPBE": 4.2, "ωB97M-V": 8.04}, "agreement": "The 4 methods with dispersion agree on the sign, and span 1.26 eV, or 16% of r²SCAN+rVV10's value. RPBE, without dispersion, has the same sign as r²SCAN+rVV10."}, {"quantity": "energy for the atom to leave as its plain halide", "definition": "[the starting surface] → [the surface without its Y atom and 3 F] + YF₃", "eV": {"r²SCAN+rVV10": 8.57, "HSE06-D3(BJ)": 8.31, "rev-vdW-DF2": 7.67, "RPBE": 5.84, "ωB97M-V": 8.84}, "agreement": "The 4 methods with dispersion agree on the sign, and span 1.17 eV, or 14% of r²SCAN+rVV10's value. RPBE, without dispersion, has the same sign as r²SCAN+rVV10."}, {"quantity": "energy of the whole removal from this site", "definition": "[the starting surface] + Hhfac → [the surface without its Y atom and 3 F] + YF₂(hfac) + HF", "eV": {"r²SCAN+rVV10": 7.76, "HSE06-D3(BJ)": 7.48, "rev-vdW-DF2": 6.94, "RPBE": 5.24, "ωB97M-V": 8.0}, "agreement": "The 4 methods with dispersion agree on the sign, and span 1.06 eV, or 14% of r²SCAN+rVV10's value. RPBE, without dispersion, has the same sign as r²SCAN+rVV10."}], "notes": ["In the search for the surface with 1 hfac on its Y atom and 1 F fewer, the learned potential met a form 0.58 eV below the given one, in which a ligand was no longer bonded to the reacting atom, and which DFT didn't calculate. That form was passed over, so the state may be metastable.", "With 1 hfac, 1 of the surface's own F has gone to a new site, and that state's energy includes this, on which the methods can differ much."], "states": {"about": "All of these are r²SCAN+rVV10's, unless a key names another method. An atom's number is its place in the cell, and a bonded neighbour is any atom within about 1.3 times the sum of the covalent radii. A slab's gap and edges are those of the whole thin slab at its k-points, surface states and underside included, so they aren't the material's own. Where a molecule has no bound empty level, its LUMO is a state of its box. The dipole is the whole cell's, and is positive where its positive end is on top. Numbers differ from state to state. Positions are those of the reacting atom, its ligands and their bonded neighbours, or of the atoms around a vacancy, with the vacuum along +z.", "each": [{"state": "the starting surface", "formula": "Y₄₈O₆₆F₁₂", "bonded_neighbours_Å": {"Y102": "O86 2.19, O85 2.19, O84 2.19, F121 2.33, F123 2.33, F122 2.33"}, "bonds_that_tie_it_to_the_surface_Å": {"Y102": [2.19, 2.19, 2.19, 2.33, 2.33, 2.33]}, "bader_charges_e": {"Y102": 2.26}, "gap_eV": {"r²SCAN+rVV10": 4.25, "HSE06-D3(BJ)": 5.17}, "band_edges_from_the_vacuum_eV": {"r²SCAN+rVV10": {"highest_filled": -6.06, "lowest_empty": -1.8}, "HSE06-D3(BJ)": {"highest_filled": -6.75, "lowest_empty": -1.59}}, "dipole_e_Å": 0.07, "positions_Å": "O84 9.13 14.06 12.33; O85 7.61 10.98 12.33; O86 5.71 13.84 12.33; Y102 7.48 12.96 13.26; F121 7.43 14.99 14.40; F122 9.27 11.99 14.40; F123 5.75 11.90 14.40"}, {"state": "the surface with 1 hfac on its Y atom and 1 F fewer", "formula": "Y₄₈C₅HO₆₈F₁₇", "other_starts_relaxed_by_dft_lie_higher_by_eV": [0.11, 0.25, 0.25, 0.31], "bonded_neighbours_Å": {"Y102": "O85 2.13, O86 2.18, O84 2.18, O138 2.54, F122 2.31, F121 2.33"}, "bonds_that_tie_it_to_the_surface_Å": {"Y102": [2.13, 2.18, 2.18, 2.31, 2.33]}, "ligands'_bonds_to_metal_atoms_Å": ["hfac: O126–Y111 2.37, O138–Y101 2.81, O138–Y102 2.54, O138–Y111 2.56"], "rise_from_its_starting_place_Å": 0.01, "bader_charges_e": {"Y102": 2.23, "O126": -1.24, "O138": -1.3, "sum over the ligands": -0.9}, "gap_eV": {"r²SCAN+rVV10": 1.56, "HSE06-D3(BJ)": 2.6}, "band_edges_from_the_vacuum_eV": {"r²SCAN+rVV10": {"highest_filled": -5.91, "lowest_empty": -4.35}, "HSE06-D3(BJ)": {"highest_filled": -6.6, "lowest_empty": -4.0}}, "dipole_e_Å": 0.23, "positions_Å": "O84 9.10 14.00 12.32; O85 7.60 10.96 12.32; O86 5.77 13.90 12.38; Y101 5.70 16.22 13.15; Y102 7.48 12.88 13.26; Y111 9.47 15.92 13.41; F121 9.29 11.95 14.40; F122 5.73 11.87 14.37; O126 9.07 17.38 15.23; C127 8.33 17.37 16.23; C128 8.24 18.73 16.94; F129 7.63 19.60 16.09; F130 9.45 19.22 17.20; F131 7.53 18.71 18.07; C132 7.57 16.30 16.74; C133 7.32 15.14 16.03; C134 6.61 13.99 16.75; F135 5.34 13.87 16.32; F136 6.58 14.15 18.08; F137 7.26 12.84 16.48; O138 7.57 14.91 14.79; H139 7.15 16.39 17.73"}, {"state": "Hhfac", "formula": "C₅H₂O₂F₆", "bonded_neighbours_Å": {"H1": "O14 1.01"}, "bader_charges_e": {"H1": 0.65, "O14": -1.16}}, {"state": "HF", "formula": "HF", "bonded_neighbours_Å": {"H1": "F2 0.92"}, "bader_charges_e": {"H1": 0.72, "F2": -0.72}}, {"state": "the surface without its Y atom and 3 F", "formula": "Y₄₇O₆₆F₉", "other_starts_relaxed_by_dft_lie_higher_by_eV": [0.17, 0.38, 0.61], "bonded_neighbours_Å": {"O85": "Y109 2.07, Y61 2.15, Y99 2.30", "O84": "Y110 2.07, Y59 2.15, Y100 2.30", "O86": "Y108 2.07, Y60 2.15, Y101 2.31", "F121": "Y109 2.23, Y100 2.24", "F122": "Y108 2.23, Y99 2.24", "F120": "Y110 2.23, Y101 2.24", "Y110": "O84 2.07, O117 2.23, O88 2.24, O92 2.28, F120 2.23", "Y108": "O86 2.07, O119 2.23, O89 2.23, O90 2.28, F122 2.23"}, "gap_eV": {"r²SCAN+rVV10": 3.64, "HSE06-D3(BJ)": 4.48}, "dipole_e_Å": 0.29, "positions_Å": "O84 9.35 14.15 12.23; O85 7.58 10.74 12.23; O86 5.52 13.98 12.23; Y108 4.05 13.18 13.46; Y110 9.39 15.81 13.46; F120 7.50 15.48 14.60; F121 9.66 11.68 14.60; F122 5.29 11.71 14.60"}, {"state": "YF₂(hfac)", "formula": "YC₅HO₂F₈", "bonded_neighbours_Å": {"Y1": "F3 1.99, F2 1.99, O4 2.24, O16 2.24"}, "bader_charges_e": {"Y1": 2.31, "F2": -0.77, "F3": -0.77, "O4": -1.24, "O16": -1.24}, "homo_lumo_gap_eV": {"r²SCAN+rVV10": 3.45, "HSE06-D3(BJ)": 4.29}, "positions_Å": "Y1 10.04 7.63 11.76; F2 9.07 6.05 12.46; F3 11.68 8.19 12.73; O4 10.26 7.65 9.53; C5 9.77 8.37 8.63; C6 10.24 7.99 7.21; F7 9.69 8.76 6.26; F8 9.91 6.72 6.95; F9 11.57 8.11 7.13; C10 8.89 9.44 8.78; C11 8.43 9.84 10.04; C12 7.45 11.02 10.14; F13 6.30 10.61 10.69; F14 7.17 11.56 8.94; F15 7.97 11.98 10.91; O16 8.72 9.33 11.15; H17 8.55 9.97 7.91"}, {"state": "YF₃", "formula": "YF₃", "bonded_neighbours_Å": {"Y1": "F2 1.99, F4 1.99, F3 1.99"}, "bader_charges_e": {"Y1": 2.32, "F4": -0.77}}]}, "run_times": ["r²SCAN+rVV10 relaxation in our DFT code, with the learned potential PET-MAD choosing the steps, 12 runs (122 to 139 atoms): 54 to 425 s each on 16 vCPUs (AMD EPYC, AMD EPYC 9755, Intel Xeon).", "r²SCAN+rVV10 single point in our DFT code, with a search for lower electronic states, 12 runs (122 to 139 atoms): 121 to 666 s each on 16 vCPUs (AMD EPYC, AMD EPYC 9755, Intel Xeon).", "search for low forms with the learned potential PET-MAD and D3(BJ), 5 runs (122 to 139 atoms): 1,302 to 2,881 s each on 16 vCPUs (AMD EPYC, Intel Xeon).", "search for low forms with the learned potential PET-MAD and D3(BJ) (126 atoms): 2,419 s on 32 vCPUs (AMD EPYC).", "rev-vdW-DF2 single point in our DFT code, with a search for lower electronic states, 3 runs (122 to 139 atoms): 57 to 208 s each on 16 vCPUs (AMD EPYC, AMD EPYC 9755).", "RPBE single point in our DFT code, with a search for lower electronic states, 3 runs (122 to 139 atoms): 89 to 144 s each on 16 vCPUs (AMD EPYC 9755, Intel Xeon).", "HSE06-D3(BJ) single point in our DFT code, with a search for lower electronic states (126 atoms): 28 s on one H200.", "ωB97M-V single point in our DFT code, with a search for lower electronic states (126 atoms): 46 s on one H200.", "HSE06-D3(BJ) single point in our DFT code, with a search for lower electronic states, 2 runs (122 to 139 atoms): 22 to 27 s each on one H100.", "ωB97M-V single point in our DFT code, with a search for lower electronic states, 2 runs (122 to 139 atoms): 58 to 66 s each on one H100.", "search for a molecule's low forms with the learned potential OrbMol-v2, 4 runs (2 to 17 atoms): 13 to 97 s each on 8 vCPUs (AMD EPYC, Intel Xeon).", "r²SCAN+rVV10 relaxation of a molecule in our DFT code, with the learned potential OrbMol-v2 choosing the steps, 4 runs (2 to 17 atoms): 12 to 49 s each on 16 vCPUs (AMD EPYC).", "r²SCAN+rVV10 single point of a molecule in our DFT code, with a search for lower electronic states, 2 runs (15 to 17 atoms): 29 to 78 s each on 16 vCPUs (AMD EPYC, Intel Xeon).", "rev-vdW-DF2 single point of a molecule in our DFT code, with a search for lower electronic states, 2 runs (15 to 17 atoms): 20 to 27 s each on 16 vCPUs (AMD EPYC).", "RPBE single point of a molecule in our DFT code, with a search for lower electronic states, 2 runs (15 to 17 atoms): 13 to 23 s each on 16 vCPUs (AMD EPYC).", "HSE06-D3(BJ) single point of a molecule in our DFT code, with a search for lower electronic states, 2 runs (15 to 17 atoms): 10 to 19 s each on one H200.", "ωB97M-V single point of a molecule in our DFT code, with a search for lower electronic states, 2 runs (15 to 17 atoms): 20 to 22 s each on one H200.", "r²SCAN+rVV10 single point of a molecule in our DFT code, with a search for lower electronic states, 2 runs (2 to 4 atoms): 32 to 41 s each on 8 vCPUs (AMD EPYC).", "rev-vdW-DF2 single point of a molecule in our DFT code, with a search for lower electronic states, 2 runs (2 to 4 atoms): 18 to 20 s each on 8 vCPUs (AMD EPYC).", "RPBE single point of a molecule in our DFT code, with a search for lower electronic states, 2 runs (2 to 4 atoms): 9 to 12 s each on 8 vCPUs (AMD EPYC).", "HSE06-D3(BJ) single point of a molecule in our DFT code, with a search for lower electronic states, 2 runs (2 to 4 atoms): 19 to 25 s each on 8 vCPUs (AMD EPYC).", "ωB97M-V single point of a molecule in our DFT code, with a search for lower electronic states, 2 runs (2 to 4 atoms): 66 to 103 s each on 8 vCPUs (AMD EPYC)."]}